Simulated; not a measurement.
{"step": "C2H5* → C2H4* + H*", "face": "Mo(111)", "about": "Part of a network of reactions for the thermal atomic layer deposition of Mo on itself. The slab was cut from the crystal at rev-vdW-DF2's lattice (a = 3.149 Å), and is 9.7 Å thick, with its lowest 50% of atoms held. In rev-vdW-DF2 its surface energy is 8% above that of the lowest face that was tried, (110). In rev-vdW-DF2's tests of this slab with Cl, CO and an adatom, a finer k-mesh than the energies' moved an energy of adsorption by up to 0.03 eV (1.5%), a wider cell (where the site was the same) by 0.010 eV (0.6%), and more held layers by 0.06 eV (3.7%), where the percentages are of those energies' mean size.", "method": "Plane-wave PAW DFT in our DFT code. rev-vdW-DF2 made the structures and vibrations, from starts that learned potentials proposed, and r²SCAN+rVV10, optB88-vdW and RPBE are single points on those structures. optB88-vdW is close kin to rev-vdW-DF2, so their agreement shows little, and RPBE has no dispersion, so it binds large fragments too weakly. A star marks what is adsorbed. Each fragment is alone in its cell on a clean face, where a film that grows is crowded and rough. Energies are electronic, with no zero-point energy unless they say so. The slab is Mo84, with its lowest 42 atoms held, in a cell of 1.20 nm² by 27.5 Å, with a dipole correction. Its k-mesh is 2×2 shifted for structures and 3×3 shifted for energies, which are extrapolated from a Gaussian smearing of 0.2 eV. Each energy had a search for lower electronic states. rev-vdW-DF2's also tested for a magnet, and the other methods have spin only where it found one. Wavenumbers are with the slab held still, so by the reduced mass the stretch of a bond to one of its atoms is too low, by up to about half where that atom is much the lighter. Reactants and products are each at their lowest found, and apart, from runs that aren't among those timed here. Atoms count as bonded within 1.22 times the sum of their covalent radii plus 0.1 Å, and hollows of different stacking aren't told apart.", "search": "The learned potential PET-MAD began 18 scans and 40 guesses with the bonds half made, and refined the lowest, which it also tried at 24 other places. Another learned potential climbed from 32 copies of the lowest tops. DFT tried 4 of the lowest paths, and a lower one may exist. Moves between sites and conformers are taken to be faster than the step. One calculator jumped between all these structures, which is the likely cause of any warning on its trajectory's energy.", "known_errors": ["Against 15 barriers of small molecules on Ru, Rh, Ir and NiAl, derived from measurements (three are those of functionals that match molecular beams, one of them RPBE), the mean absolute error was 0.41 eV (46% of the mean size) in rev-vdW-DF2, 0.50 (55%) in r²SCAN+rVV10, 0.35 (39%) in optB88-vdW and 0.16 (18%) in RPBE. On average rev-vdW-DF2 put the 7 from the gas 0.56 eV (77%) too low, the 5 splittings on the surface 0.29 eV (31%) too low and the 3 recombinations 0.28 eV (22%) too high. In rev-vdW-DF2, 29 differences between them of over 0.2 eV (0.87 on average) were 58% off, and 86% had the right sign. So rev-vdW-DF2 missed our pass mark (0.2 eV and 25%, with differences under 50% off and 85% right in sign). RPBE met it. Trends between faces are barely tested. No measured case had a halogen, a precursor or a large ligand, or was on Mo or a silicide.", "A random 162 steps were searched again on PET-MAD alone, about three times as hard and from another seed. In rev-vdW-DF2 its top was over 0.1 eV lower (about 14% of a typical barrier) in 24, and that much higher in 11. Only 10 of the lower ones were converged saddles that lead to the products, and those were at most 0.5 eV lower.", "As a test of the program alone, VASP made r²SCAN+rVV10 single points on the same structures for 1099 steps of smaller fragments without spin. Its barriers differed from our DFT code's by a mean 0.004 eV (0.6% of their mean size), and by at most 0.03."], "outcome": "The top is a saddle that was converged on DFT's forces, with a negative curvature along its mode. DFT relaxations from its two sides gave the structures before and after it. Those could stop at 0.05 eV/Å, so either may be a shelf and no true minimum.", "top_above_the_reactants_eV": {"rev-vdW-DF2": 0.45, "r²SCAN+rVV10": 0.51, "optB88-vdW": 0.5, "RPBE": 0.44, "range": "0.07 eV, 15% of their mean size (0.06 eV without RPBE)"}, "reaction_energy_eV": {"rev-vdW-DF2": -0.38, "r²SCAN+rVV10": -0.41, "optB88-vdW": -0.33, "RPBE": -0.29, "range": "0.12 eV, 34% of their mean size (0.08 eV without RPBE)", "signs": "agree"}, "rates": {"about": "By transition-state theory, at kT/h over the highest in free energy of the top and the two sides, with no tunnelling, diffusion or count of equivalent paths. Where two fragments meet, a constant is per site, and is to be multiplied by both coverages. The adsorbate's atoms vibrate harmonically on a rigid slab, with imaginary modes and those under 50 cm⁻¹ raised to that, which understates the entropy of what is loosely bound.", "°C": [200, 300, 400], "forward": {"rev-vdW-DF2_zero_point_change_to_the_top_eV": -0.11, "rev-vdW-DF2_prefactor_over_the_top_at_300_°C_per_s": "3.3e+12", "log10_rate_constant_per_s": {"rev-vdW-DF2": [8.9, 9.6, 10.1], "r²SCAN+rVV10": [8.2, 9.0, 9.6], "optB88-vdW": [8.3, 9.1, 9.7], "RPBE": [9.0, 9.6, 10.1], "range": [0.8, 0.6, 0.5], "range_without_RPBE": [0.7, 0.6, 0.5]}}, "backward": {"rev-vdW-DF2_zero_point_change_to_the_top_eV": 0.01, "rev-vdW-DF2_prefactor_over_the_top_at_300_°C_per_s": "9.1e+12", "log10_rate_constant_per_s": {"rev-vdW-DF2": [3.9, 5.5, 6.7], "r²SCAN+rVV10": [3.0, 4.8, 6.0], "optB88-vdW": [3.9, 5.5, 6.6], "RPBE": [4.9, 6.4, 7.4], "range": [1.9, 1.6, 1.4], "range_without_RPBE": [0.9, 0.7, 0.7]}}}, "in_rev-vdW-DF2": {"apart": {"C2H5*": "C to 1 Mo", "C2H4*": "C to 2 Mo (×2)", "H*": "H to 2 Mo"}, "along_the_path": {"before": {"eV_against_the_top_on_the_structures_mesh": -0.31, "parting_C4–H7_Å": 1.15, "bonded": "C to 2 Mo; C to 1 Mo; H to 1 Mo"}, "top": {"eV_against_the_top_on_the_structures_mesh": 0.0, "parting_C4–H7_Å": 1.57, "bonded": "C to 2 Mo; C to 1 Mo; H to 1 Mo"}, "after": {"eV_against_the_top_on_the_structures_mesh": -0.46, "parting_C4–H7_Å": 2.73, "bonded": "C to 2 Mo; C to 1 Mo; H to 2 Mo"}}, "at_the_top": {"bonds_to_the_slab_Å": {"C1–Mo(s)": [2.26, 2.5], "C4–Mo(s)": [2.29], "H7–Mo(s)": [1.82]}, "own_bonds_Å": {"C1–H2": 1.1, "C1–H3": 1.12, "C1–C4": 1.47, "C4–H5": 1.09, "C4–H6": 1.1}, "bader_charge_e": -0.62, "bader_charges_e": {"C1": -0.35, "H2": 0.02, "H3": -0.02, "C4": -0.15, "H5": 0.03, "H6": 0.04, "H7": -0.19}, "work_function_eV": {"clean": 4.27, "with_it": 3.98}, "d_band_centre_of_the_bonded_atoms_when_clean_eV": -0.15, "largest_move_of_a_slab_atom_Å": 0.13, "wavenumbers_cm-1": "893i 106 125 189 335 358 499 582 796 885 951 1059 1066 1185 1345 1392 1619 2747 2984 3011 3061", "structure_Å": "C1 0.00 0.00 1.70; H2 0.72 -0.70 2.15; H3 -1.03 -0.44 1.67; C4 0.05 1.38 2.20; H5 -0.91 1.87 2.38; H6 0.80 1.60 2.97; H7 0.37 2.56 1.21; Mo(s) -0.62 -0.66 -0.63; Mo(s) 1.04 1.26 0.13"}}, "run_times": ["a search for a fragment's poses with the learned potential PET-MAD (91 atoms): 170 s on 16 vCPUs (AMD EPYC).", "a search for a step's saddles with the learned potential PET-MAD (91 atoms): 2,147 s on 16 vCPUs (Intel Xeon).", "rev-vdW-DF2 search for a saddle and its ends in our DFT code, with the learned potential PET-MAD choosing the steps, 2 runs (91 atoms): 871 to 1,457 s each on 16 vCPUs (AMD EPYC).", "rev-vdW-DF2 relaxation of a slab in our DFT code (84 atoms): 71 s on 16 vCPUs (Intel Xeon).", "rev-vdW-DF2 single point on a slab in our DFT code, with a search for lower electronic states, 3 runs (84 to 91 atoms): 73 to 764 s each on 16 vCPUs (AMD EPYC, Intel Xeon).", "r²SCAN+rVV10 single point on a slab in our DFT code, with a search for lower electronic states, 2 runs (84 to 91 atoms): 220 to 238 s each on 16 vCPUs (AMD EPYC).", "optB88-vdW single point on a slab in our DFT code, with a search for lower electronic states, 2 runs (84 to 91 atoms): 70 to 376 s each on 16 vCPUs (AMD EPYC, Intel Xeon).", "RPBE single point on a slab in our DFT code, with a search for lower electronic states, 2 runs (84 to 91 atoms): 80 to 108 s each on 16 vCPUs (AMD EPYC).", "searches for saddles and their ends with a learned potential, and not DFT (91 atoms): 11 s on one shared H100.", "rev-vdW-DF2 force constants of an adsorbate by finite differences in our DFT code, 2 runs (91 atoms): 381 to 429 s each on 16 vCPUs (AMD EPYC)."]}